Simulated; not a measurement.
{"material": "amorphous Si₆₅Sr₃₅ oxide", "nominal_atomic_percent": {"O": 62.26, "Si": 24.53, "Sr": 13.21}, "how_its_cells_were_made": "The learned potential PET-MAD-S 1.6 cooled 6 melts of about 98 atoms (starting temperature 3600 to 4100 K) at 79 to 90 K/ps, with its pressure corrected to DFT's, to 45% of their starting temperature, and then to 300 K in a few ps. VASP, in r²SCAN+rVV10 without spin, then relaxed each glass's atoms and volume at 0 K. Springs kept the hot anions from pairing. So fast a quench leaves more disorder than a real glass has, and the composition may really crystallise or unmix.", "cells": 6, "density": {"method": "The volume that VASP's r²SCAN+rVV10 gave after the learned potential's quench.", "known_error": "It was 4% from the measured density (root mean square) in 45 oxide glasses and dense films.", "g_per_cm3": 3.22}, "thermal_conductivity": {"method": "Calculated by the harmonic theory of Allen and Feldman, in r²SCAN+rVV10 without spin, by our plane-wave PAW DFT code. That relaxed each cell's atoms again at its volume, to 0.003 eV/Å, and found its force constants by perturbation theory, at 500 eV and Γ. They were interpolated to 4×4×4 wavevectors, with the long-ranged forces of the Born charges. A mode's diffusivity sums its couplings to the others by the heat flux, and we gave that sum's delta function a Gaussian's standard deviation of 1.3 meV, which is four spacings of the lower half of the modes. The modes have Bose–Einstein statistics, and the structure is frozen at every temperature. Anharmonicity, the long free paths of sound waves, any electrons' heat and a film's interfaces are left out.", "known_error": "It usually reads low, and it failed its check on films. For about 55 bulk oxide glasses at room temperature, it gave a median 0.8 of the measured value, and 0.65 to 1.1 for eight in ten. About a quarter of those were measured as diffusivities, which we multiplied by our own heat capacities. For 19 oxide and nitride films the median was 0.8 too, but that range was 0.5 to 1.6, and it predicted the changes between one laboratory's films no better than assuming none. In–Zn and In–Ga–Zn oxides read 0.45 to 0.75, and no oxide of Hf or Zr could be checked. Other temperatures are nearly unchecked, and the cold values can be much lower still, as Si₃N₄'s was at 100 K.", "numerical_tests": "In tests on three to fourteen oxide cells each, other k-points, a higher cutoff or HSE06 moved the value at 300 K by under 2%. Twice the atoms moved Al₂O₃'s by 2%, and SiO₂'s by −1 ± 8%. VASP's force constants, with our own sum, agreed within 3% in two cells.", "cautions": ["Some of these results are doubtful; see the notes after them."], "at_300_k_w_per_m_k": 0.63, "its_standard_error_over_the_cells": 0.02, "by_cell_at_300_k_w_per_m_k": {"1": 0.575, "2": 0.597, "3": 0.677, "4": 0.64, "5": 0.667, "6": 0.627}, "thermal_diffusivity_at_300_k_mm2_per_s": 0.338, "by_temperature_w_per_m_k": {"100 K": 0.364, "150 K": 0.469, "200 K": 0.54, "250 K": 0.591, "300 K": 0.63, "400 K": 0.685, "500 K": 0.72, "600 K": 0.742}, "notes_on_the_results": {"cautions": ["In cell 2, some interpolated modes away from Γ are imaginary, and are left out."]}}, "minimum_thermal_conductivity": {"method": "Cahill and Pohl's formula, for comparison, with the speeds of sound from Voigt's averages of VASP's r²SCAN+rVV10 elastic constants. For those a learned potential proposed how the ions follow a strain.", "known_error": "For about 75 oxides and nitrides, the value at 300 K was a median 1.0 times the measured one, and 0.7 to 1.6 for eight in ten. Such cells' Young's moduli average about a fifth under the measured ones, so the speeds are probably a tenth low.", "longitudinal_and_transverse_speeds_km_per_s": [4.92, 2.71], "at_300_k_w_per_m_k": 0.87, "at_high_temperature_w_per_m_k": 0.96}, "thermodynamics": {"method": "Our harmonic sums over the same r²SCAN+rVV10 modes of our DFT code, at constant volume.", "known_error": "They weren't checked against measurements. They leave out anharmonicity, expansion, the glass transition and the configurational entropy.", "heat_capacity_j_per_g_k": {"100 K": 0.252, "150 K": 0.364, "200 K": 0.452, "250 K": 0.522, "300 K": 0.58, "400 K": 0.666, "500 K": 0.723, "600 K": 0.761}, "vibrational_entropy_at_300_k_j_per_k_and_mole_of_atoms": 18.0, "zero_point_energy_mev_per_atom": 88.6}, "vibrations": {"method": "Our sums over the same harmonic r²SCAN+rVV10 modes and Allen–Feldman diffusivities of our DFT code, with the cells pooled. A participation ratio is 1 where all atoms share a mode's energy equally.", "known_error": "They weren't checked against measurements. In four cells of various glasses, VASP's wavenumbers agreed within about 5 cm⁻¹ (root mean square). So small a cell describes the lowest band poorly, and overstates a localised mode's participation ratio.", "columns": ["per cent of the modes", "their mean diffusivity in mm²/s", "per cent of the conductivity at 300 K", "their mean participation ratio at Γ", "per cent of the infrared intensity at Γ, by the Born charges of every cell"], "by_wavenumber_per_cm": {"0 to 100": [9.8, 0.626, 27.3, 0.24, 1.0], "100 to 200": [17.1, 0.427, 31.4, 0.35, 4.0], "200 to 300": [12.6, 0.269, 13.6, 0.41, 3.4], "300 to 400": [11.5, 0.249, 10.1, 0.38, 4.8], "400 to 500": [11.9, 0.263, 9.6, 0.43, 10.9], "500 to 600": [5.6, 0.18, 2.7, 0.34, 3.2], "600 to 700": [4.3, 0.144, 1.3, 0.27, 3.4], "700 to 800": [5.2, 0.136, 1.2, 0.22, 5.0], "800 to 900": [2.5, 0.05, 0.2, 0.09, 6.6], "900 to 1000": [6.8, 0.117, 0.8, 0.15, 24.4], "1000 to 1100": [9.3, 0.211, 1.5, 0.21, 27.1], "1100 to 1200": [3.2, 0.214, 0.4, 0.11, 5.6], "1200 to 1300": [0.2, 0.048, 0.0, 0.02, 0.6]}}, "dielectric_response": {"method": "Perturbation theory in r²SCAN+rVV10 by our DFT code, on a shifted 2×2×2 mesh, with the ions' part from the harmonic modes at Γ. One soft mode can dominate that part in a cell, so these are medians over every cell.", "known_error": "These weren't themselves checked against measurements. In 356 oxide cells both constants were a median 2% above those of a method in VASP, whose static constant erred by about 25% against measured oxides. That one was 1.6 to 1.8 times too high for five of nine films with much La or Zr, and only 0.4 to 0.6 of the four highest measured constants, those of Nb₂O₅, SrTa₂O₆, LaLuO₃ and a bismuth borate.", "electronic_dielectric_constant": 2.55, "static_dielectric_constant": 7.66, "mean_born_charges_e": {"O": -1.73, "Si": 3.08, "Sr": 2.42}}, "run_times": ["r²SCAN+rVV10 relaxation, perturbation theory with a field and Allen–Feldman sums in our DFT code, 6 runs (98 to 101 atoms): 429 to 611 s each on 16 vCPUs (AMD EPYC)."]}